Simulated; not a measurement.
{"formula": "ScTi3Rh4", "space_group": "P4/mmm", "property": "electric field gradients and quadrupole couplings", "method": {"name": "r²SCAN", "program": "dft", "known_error": "In our tests on 74 crystals, 83 quadrupole couplings of various elements lay typically 10% from the measured ones, and within 25% four times in five, though small ones can be far off."}, "notes": ["The gradients are for atoms at rest. Vzz is the tensor's principal value of largest size. A coupling is the size of eQVzz/h, for the isotope's tabulated quadrupole moment Q (Stone, IAEA, INDC(NDS)-0833, 2021). A site's number counts its element's sites in the structure's order."], "caution": "Some of these results are doubtful; see the notes after them.", "structure": {"cell": {"a": 4.281, "c": 6.632}, "sites": [["Sc", "1a", 0, 0, 0], ["Ti", "1b", 0, 0, 0.5], ["Ti", "1c", 0.5, 0.5, 0], ["Ti", "1d", 0.5, 0.5, 0.5], ["Rh", "4i", 0, 0.5, 0.2616]], "relaxed_in": "r²SCAN", "starting_structure": "a calculated one from the Alexandria database"}, "values": {"sites": {"Sc": {"Vzz_1e21_V_per_m2": -0.72, "asymmetry": 0.0, "Vzz_axis": "along c", "isotope": "45Sc", "quadrupole_coupling_size_MHz": 3.8, "highest_NQR_line_MHz": 0.815}, "Ti1": {"Vzz_1e21_V_per_m2": -0.01}, "Ti2": {"Vzz_1e21_V_per_m2": -1.32, "asymmetry": 0.0, "isotope": "49Ti", "quadrupole_coupling_size_MHz": 7.88, "highest_NQR_line_MHz": 1.69}, "Ti3": {"Vzz_1e21_V_per_m2": -0.37, "asymmetry": 0.0, "isotope": "49Ti", "quadrupole_coupling_size_MHz": 2.19, "highest_NQR_line_MHz": 0.469}, "Rh": {"Vzz_1e21_V_per_m2": -1.95, "asymmetry": 0.6}}}, "ground_state": {"method": "r²SCAN", "program": "dft", "energy_above_hull_meV_per_atom": 43, "magnetic_order": "none"}, "notes_on_the_results": {"notes": ["At Ti1, Ti2, Ti3 and Rh, a coarser mesh of k-points may change the gradient by up to a quarter, or by 0.04 × 10²¹ V/m² where it is small.", "At Ti1 the asymmetry comes out as 0.00, and 49Ti's coupling and highest NQR line as 0.058 and 0.013 MHz. Only Vzz is given as a value, and it shows only that the gradient is near zero, since in a metal so small a one may be mostly the k-mesh's noise."]}, "run_times": {"this_property": ["r²SCAN single point with electric field gradients (8 atoms, 3,136 k-points): 18 s on 16 vCPUs (AMD EPYC).", "r²SCAN single point with electric field gradients (8 atoms, 1,536 k-points): 33 s on 4 vCPUs (AMD EPYC).", "Together these used 7.0 vCPU-minutes."]}}